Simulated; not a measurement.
{"formula": "La2YGaC", "space_group": "P4/mmm", "property": "Bader charges", "method": {"name": "r²SCAN, with Bader's analysis of the density", "program": "our DFT code", "known_error": "In our tests on over 100 crystals, our DFT code's and VASP's mean charges of an element differed by 0.01 e in the median, and by about 0.3 e at most, in perchlorates, where our DFT code's match a calculation with all the electrons."}, "notes": ["A Bader charge is not an oxidation state: in a salt it's usually smaller, and in an alloy it also counts how the atoms share the space.", "Our own script averages the atoms' charges, and gives any maximum of the density on a bond between two like atoms of a non-metal or metalloid to those atoms.", "Electrons between the atoms, as in an electride, count as an atom's unless the density has a maximum there."], "values": {"mean_charges_e": {"La": 1.33, "Y": 1.52, "Ga": -2.05, "C": -2.14}, "mean_basin_volumes_Å3": {"La": 25.1, "Y": 19.3, "Ga": 44.0, "C": 18.5}}, "structure": {"cell": {"a": 5.19, "c": 4.897}, "sites": [["La", "2e", 0, 0.5, 0.5], ["Y", "1a", 0, 0, 0], ["Ga", "1c", 0.5, 0.5, 0], ["C", "1b", 0, 0, 0.5]], "relaxed_in": "r²SCAN", "starting_structure": "a calculated one from the Alexandria database"}, "ground_state": {"method": "r²SCAN", "program": "our DFT code", "energy_above_hull_meV_per_atom": 85, "magnetic_order": "none"}, "run_times": {"this_property": ["Our DFT code, r²SCAN single point with Bader charges (5 atoms, 640 k-points): 12 s on 4 vCPUs (AMD EPYC)."]}}